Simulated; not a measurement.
{"formula": "Fe2Pt5Ge", "space_group": "Pbam", "property": "electric field gradients and quadrupole couplings", "method": {"name": "r²SCAN", "program": "dft", "known_error": "These runs use the DFT code's usual PAW data, as the ground state did."}, "notes": ["The gradients are for atoms at rest. Vzz is the tensor's principal value of largest size. A coupling is the size of eQVzz/h, for the isotope's tabulated quadrupole moment Q (Stone, IAEA, INDC(NDS)-0833, 2021). A site's number counts its element's sites in the structure's order.", "Spin–orbit coupling is left out, which can move the gradients at and beside Pt. In our tests it moved some heavy elements' by next to nothing, and Bi's in Bi₂Se₃ by over half.", "The remaining notes are on the crystal's structure and ground state.", "r²SCAN puts the magnetic metals Cr, Fe and Co too low in energy beside many of their compounds, so one that has been made can seem unstable, most of all where that element is among its competing phases.", "A non-collinear magnetic order, of which none was calculated, may be lower.", "r²SCAN can give a metal moments that are too large, or that the real one lacks, and can choose the wrong order."], "caution": "Some of these results are doubtful; see the notes after them.", "values": {"sites": {"Fe": {"Vzz_1e21_V_per_m2": 6.47, "asymmetry": 0.04}, "Pt1": {"Vzz_1e21_V_per_m2": 15.9, "asymmetry": 0.13}, "Pt2": {"Vzz_1e21_V_per_m2": 10.6, "asymmetry": 0.92}, "Pt3": {"Vzz_1e21_V_per_m2": -6.3, "asymmetry": 0.41, "Vzz_axis": "towards a neighbouring Pt"}, "Ge": {"Vzz_1e21_V_per_m2": 7.29, "asymmetry": 0.18, "isotope": "73Ge", "quadrupole_coupling_size_MHz": 34.6, "highest_NQR_line_MHz": 5.75}}}, "structure": {"cell": {"a": 5.508, "b": 10.693, "c": 3.965}, "sites": [["Fe", "4g", 0.1912, 0.1408, 0], ["Pt", "2b", 0, 0, 0.5], ["Pt", "4g", 0.2078, 0.3929, 0], ["Pt", "4h", 0.0505, 0.7398, 0.5], ["Ge", "2d", 0, 0.5, 0.5]], "relaxed_in": "r²SCAN", "starting_structure": "a calculated one from the Alexandria database"}, "ground_state": {"method": "r²SCAN", "program": "dft", "energy_above_hull_meV_per_atom": 58, "magnetic_order": "antiferromagnetic"}, "notes_on_the_results": {"notes": ["By Löwdin's projections in the DFT code, Pt1's d orbitals hold 9.07 electrons, and dxy + dx²−y² − (dxz + dyz)/2 − dz² is −0.01, with z along the axis of Vzz; Pt2's d orbitals hold 9.05 electrons, and dxy + dx²−y² − (dxz + dyz)/2 − dz² is −0.02, with z along the axis of Vzz; Pt3's d orbitals hold 9.07 electrons, and dxy + dx²−y² − (dxz + dyz)/2 − dz² is +0.01, with z along the axis of Vzz. These counts move charge from anions to cations, so they compare only between sites with like neighbours, and to about 0.03 electron. A positive imbalance makes Vzz more positive, but uneven p orbitals, which aren't counted, often outweigh it.", "The gradient at Pt1, Pt2 and Pt3 is what is left of large parts that cancel.", "At Fe and Ge, a coarser mesh of k-points may change the gradient by up to a quarter, or by 0.04 × 10²¹ V/m² where it is small.", "We haven't compared a gradient at Pt1, Pt2 and Pt3 with measurement, so the known error doesn't cover it.", "The gradients are those of the magnetic state, whose order, uneven filling of the orbitals or slight distortion can give a site a gradient or an asymmetry that the structure's symmetry forbids. Where it makes a site's atoms differ, the largest is given. Vzz runs from −9.0 to +10.6 at Pt2, from −6.30 to −5.72 at Pt3 and from −2.71 to +6.47 at Fe. An NQR line leaves out the hyperfine field of that order, which would split it.", "Where the asymmetry is near 1, Vzz's sign and axis say little.", "The remaining notes are on the crystal's structure and ground state.", "In its magnetic order, a distortion strains the crystal by up to 0.9% and shifts atoms by up to 0.01 Å, which is averaged out in the structure that is given."]}, "run_times": {"this_property": ["r²SCAN single point with electric field gradients (32 atoms, 240 k-points, spin-polarised): 7.5 min on 16 vCPUs (Intel Xeon).", "r²SCAN single point with electric field gradients on a coarser k-mesh as a check (32 atoms, 147 k-points, spin-polarised): 5.0 min on 16 vCPUs (Intel Xeon).", "r²SCAN single point (32 atoms, 192 k-points, spin-polarised): 12 min on 16 vCPUs (Intel Xeon).", "Together these used 6.7 vCPU-hours."]}}